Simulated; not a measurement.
{"material": "Pmmn Cu₃Sn(100) on P6₃/mmc Nb₂GaC(0001)", "family": "joints between two conductors", "design": {"substrate": "Nb2GaC", "film": "Cu3Sn", "fit": 1}, "method": "One abrupt interface between two stoichiometric slabs in vacuum, at 0 K, with the film strained to the substrate. Indices are on the axes of each space group's standard setting. Each crystal was relaxed beforehand in r²SCAN+rVV10 in VASP. The learned potential PET-MAD ranked its faces and endings, and with D3 chose the arrangement, and but for magnetic metals and some other magnets set the film's thinning and inner displacements and each slab's far face, which DFT holds as they are. r²SCAN+rVV10 in our DFT code (PAW, 480 eV, dipole correction) relaxed up to 6 Å on each side of the interface, and the same atoms of each slab alone, for up to three pairs of endings. The values are those of the pair with the highest work of separation less the cost of its two cuts, which is the potential's less what the bare slabs gain in DFT.", "check_against_measurements": {"summary": "The works were compared with published values for 30 pairs. The 6 pairs of solid elements, whose values rest on estimated surface energies, were 0.27 J/m² off (root mean square), but the 24 of a metal on a carbide, nitride or boride, mostly measured as liquid drops and then raised by 28% (the median by which the solid metals' calculated surface energies exceed their liquids' measured surface tensions), were 1.3 J/m² too high on average, and their differences hardly beat predicting none (1.15 against 1.26 J/m²). The work functions of 41 faces, nearly all of elements, were 0.31 eV off, and 0.11 eV too low on average. Works between other compounds, and the distance, are unchecked. About a fifth of the library was added after this comparison: most of its magnets, ordered alloys and semimetals, every crystal of over 24 atoms, and those with Pr, Nd or a noble gas.", "properties": {"work of separation": {"bar": "missed, with an error in a change of 1.18 J/m², against a bar of 0.45 and 1.44 for predicting no change", "least_change_taken_as_resolved": "1.45 J/m²"}, "contact potential": {"bar": "missed, with an error in a change of 0.41 eV, against a bar of 0.30 and 0.82 for predicting no change", "least_change_taken_as_resolved": "0.45 eV"}}}, "warnings": ["Nothing tests how far the two crystals would react in time, or whether this interface could be grown. Other faces, endings or oxygen contents can give very different values."], "substrate": {"formula": "Nb2GaC", "space_group": "P6_3/mmc", "lattice_lengths_A": [3.126, 3.126, 13.54], "face": "(0001)", "cells_in_the_ending": 1, "outer_planes_before_relaxing": "Nb, C at 1.2 Å, Nb at 2.5 Å", "on_the_relaxed_bare_face": "each element's outermost atom lies at a depth of 0.0 Å for Nb, 1.1 Å for C and 4.6 Å for Ga", "bare_work_function_eV": 4.76}, "film": {"formula": "Cu3Sn", "space_group": "Pmmn", "lattice_lengths_A": [4.282, 5.459, 4.757], "face": "(100)", "cells_in_the_ending": 1, "outer_planes_before_relaxing": "Cu₃Sn, Cu₃Sn at 2.1 Å", "on_the_relaxed_bare_face": "each element's outermost atom lies at a depth of 0.0 Å for Sn and 0.3 Å for Cu", "note": "The lattice lengths are the unstrained crystal's, and the bare levels the strained film's.", "bare_work_function_eV": 4.73}, "fit": "2 cells of Cu₃Sn(100) on 6 of Nb₂GaC(0001), with [010] along [1-100], in 50.8 Å² and 96 atoms; the film is strained by −0.8% and −1.4% in the plane and +1.4% along its normal", "values": {"work_of_separation_J_per_m2": 3.81, "shortest_distance_across_A": 2.59, "contact_potential_eV": -0.03}, "standard_errors": {}, "definitions": {"work_of_separation_J_per_m2": "The energy to part the interface into two relaxed slabs, with the film still strained.", "shortest_distance_across_A": "The shortest distance between an atom of the substrate and one of the film.", "contact_potential_eV": "The film's work function less the substrate's, on the bare faces that join."}, "search": ["the learned potential PET-MAD, with D3's dispersion, relaxed 32 placings of 2 pairs of endings, and has a work of separation of 4.13 J/m² for this one", "Nb₂GaC ends, before relaxing and in one cell of its face, in Nb, C at 1.2 Å, Nb at 2.5 Å", "Cu₃Sn ends, before relaxing and in one cell of its face, in Cu₃Sn, Cu₃Sn at 2.1 Å"], "other_endings": [], "bonding": "shortest distance across 2.59 Å (Cu–Nb, the film's atom first); contacts within 1.17 times their covalent radii and 0.7 Å of both atoms' shortest: Cu–Nb 25.6 per nm² at 2.59–3.29 Å, Sn–Nb 11.8 per nm² at 2.79–3.16 Å", "structure": {"cell_A": [[0.0, 5.415, 0.0], [-9.378, 0.0, 0.0], [0.0, 0.0, 38.4]], "symbols": "Ga Nb C Nb Ga Nb C Nb Ga Nb C Nb Ga Nb C Nb Ga Nb C Nb Ga Nb C Nb Ga Nb C Nb Ga Nb C Nb Ga Nb C Nb Ga Nb C Nb Ga Nb C Nb Ga Nb C Nb Cu Cu Cu Sn Cu Cu Cu Sn Cu Cu Cu Sn Cu Cu Cu Sn Cu Cu Cu Sn Cu Cu Cu Sn Cu Cu Cu Sn Cu Cu Cu Sn Cu Cu Cu Sn Cu Cu Cu Sn Cu Cu Cu Sn Cu Cu Cu Sn", "substrate_atoms": 48, "positions_from_the_learned_potential_A": [[-6.25, 1.8, 6.84], [-4.69, 0.9, 8.94], [-6.26, 5.41, 10.17], [-6.25, 1.8, 11.39], [-4.69, 0.9, 13.55], [-6.26, 1.8, 15.72], [-6.27, 0.0, 16.97], [-4.69, 0.92, 18.12], [-7.81, 4.51, 6.84], [-6.25, 3.61, 8.94], [-7.82, 2.71, 10.17], [-7.82, 4.51, 11.39], [-6.25, 3.61, 13.55], [-7.8, 4.51, 15.72], [-7.8, 2.71, 16.96], [-6.19, 3.6, 18.15], [-3.12, 1.8, 6.84], [-1.57, 0.9, 8.94], [-3.13, 5.41, 10.17], [-3.13, 1.8, 11.39], [-1.56, 0.9, 13.55], [-3.12, 1.8, 15.72], [-3.11, 5.41, 16.97], [-1.5, 0.9, 18.15], [-4.69, 4.51, 6.84], [-3.13, 3.61, 8.94], [-4.69, 2.71, 10.17], [-4.69, 4.51, 11.39], [-3.13, 3.61, 13.55], [-4.69, 4.53, 15.71], [-4.69, 2.72, 16.9], [-3.18, 3.59, 18.16], [-9.38, 1.8, 6.84], [-7.82, 0.9, 8.94], [-0.0, 5.41, 10.17], [-0.0, 1.8, 11.39], [-7.82, 0.9, 13.55], [-9.38, 1.82, 15.71], [-9.37, 5.41, 16.9], [-7.88, 0.92, 18.16], [-1.56, 4.51, 6.84], [-0.0, 3.61, 8.94], [-1.57, 2.71, 10.17], [-1.57, 4.51, 11.39], [-0.0, 3.61, 13.55], [-1.57, 4.51, 15.72], [-1.58, 2.71, 16.96], [-0.0, 3.61, 18.13], [-3.02, 5.06, 31.22], [-0.82, 1.02, 31.23], [-0.82, 3.67, 31.22], [-3.15, 2.35, 31.56], [-0.08, 2.35, 29.13], [-2.34, 1.05, 29.15], [-2.34, 3.64, 29.15], [-0.0, 5.06, 29.13], [-3.0, 5.06, 27.0], [-0.84, 1.01, 26.99], [-0.84, 3.69, 26.98], [-3.17, 2.35, 26.95], [-0.17, 2.36, 24.83], [-2.32, 0.98, 24.83], [-2.31, 3.74, 24.84], [-9.36, 5.07, 24.85], [-3.01, 5.08, 22.66], [-0.87, 1.03, 22.67], [-0.79, 3.73, 22.69], [-3.17, 2.4, 22.71], [-0.1, 2.32, 20.44], [-2.53, 1.14, 20.51], [-2.15, 3.73, 20.54], [-9.36, 5.18, 20.54], [-7.71, 5.06, 31.22], [-5.51, 1.02, 31.23], [-5.51, 3.67, 31.22], [-7.84, 2.35, 31.56], [-4.76, 2.35, 29.13], [-7.03, 1.05, 29.15], [-7.03, 3.64, 29.15], [-4.69, 5.06, 29.13], [-7.69, 5.06, 27.0], [-5.53, 1.01, 26.99], [-5.53, 3.69, 26.98], [-7.86, 2.35, 26.95], [-4.85, 2.34, 24.83], [-7.0, 0.96, 24.84], [-7.01, 3.71, 24.83], [-4.67, 5.04, 24.84], [-7.69, 5.04, 22.68], [-5.47, 0.96, 22.68], [-5.57, 3.65, 22.67], [-7.86, 2.3, 22.72], [-4.75, 2.33, 20.43], [-6.84, 1.06, 20.54], [-7.24, 3.61, 20.52], [-4.69, 4.89, 20.52]], "relaxed_positions_A": [[-6.25, 1.8, 6.84], [-4.69, 0.9, 8.94], [-6.26, 5.41, 10.17], [-6.25, 1.8, 11.39], [-4.69, 0.9, 13.55], [-6.26, 1.79, 15.72], [-6.25, -0.02, 16.99], [-4.68, 0.94, 18.12], [-7.81, 4.51, 6.84], [-6.25, 3.61, 8.94], [-7.82, 2.71, 10.17], [-7.82, 4.51, 11.39], [-6.25, 3.61, 13.55], [-7.8, 4.5, 15.72], [-7.8, 2.69, 16.98], [-6.2, 3.57, 18.15], [-3.12, 1.8, 6.84], [-1.57, 0.9, 8.94], [-3.13, 5.41, 10.17], [-3.13, 1.8, 11.39], [-1.56, 0.9, 13.55], [-3.11, 1.79, 15.72], [-3.11, 5.39, 16.99], [-1.51, 0.88, 18.14], [-4.69, 4.51, 6.84], [-3.13, 3.61, 8.94], [-4.69, 2.71, 10.17], [-4.69, 4.51, 11.39], [-3.13, 3.61, 13.55], [-4.68, 4.51, 15.72], [-4.68, 2.71, 16.9], [-3.17, 3.56, 18.18], [-9.38, 1.8, 6.84], [-7.82, 0.9, 8.94], [-0.0, 5.41, 10.17], [-0.0, 1.8, 11.39], [-7.82, 0.9, 13.55], [-9.37, 1.8, 15.72], [-9.37, 5.39, 16.91], [-7.86, 0.88, 18.16], [-1.56, 4.51, 6.84], [-0.0, 3.61, 8.94], [-1.57, 2.71, 10.17], [-1.57, 4.51, 11.39], [0.0, 3.61, 13.55], [-1.57, 4.5, 15.72], [-1.57, 2.7, 16.98], [0.01, 3.61, 18.14], [-3.05, 5.12, 31.33], [-0.85, 1.09, 31.34], [-0.85, 3.74, 31.33], [-3.18, 2.42, 31.67], [-0.1, 2.41, 29.24], [-2.37, 1.12, 29.26], [-2.37, 3.71, 29.26], [-0.03, 5.12, 29.24], [-3.03, 5.12, 27.11], [-0.87, 1.07, 27.1], [-0.87, 3.76, 27.09], [-3.2, 2.41, 27.06], [-0.18, 2.42, 24.9], [-2.33, 1.05, 24.91], [-2.34, 3.78, 24.91], [-9.37, 5.12, 24.93], [-3.05, 5.15, 22.73], [-0.88, 1.07, 22.71], [-0.81, 3.79, 22.73], [-3.18, 2.47, 22.74], [-0.12, 2.38, 20.47], [-2.54, 1.26, 20.49], [-2.19, 3.83, 20.58], [-9.38, 5.23, 20.54], [-7.74, 5.12, 31.33], [-5.53, 1.09, 31.34], [-5.54, 3.74, 31.33], [-7.87, 2.42, 31.67], [-4.79, 2.41, 29.24], [-7.06, 1.12, 29.26], [-7.06, 3.71, 29.26], [-4.72, 5.12, 29.24], [-7.72, 5.12, 27.11], [-5.56, 1.07, 27.1], [-5.56, 3.76, 27.09], [-7.89, 2.41, 27.06], [-4.87, 2.42, 24.89], [-7.03, 1.03, 24.92], [-7.01, 3.78, 24.91], [-4.68, 5.13, 24.93], [-7.73, 5.12, 22.74], [-5.5, 1.03, 22.72], [-5.57, 3.75, 22.71], [-7.87, 2.39, 22.76], [-4.79, 2.41, 20.44], [-6.9, 1.17, 20.56], [-7.23, 3.73, 20.55], [-4.71, 4.97, 20.54]], "largest_force_eV_per_A": 0.042}, "run_times": ["structure search with the learned potential PET-MAD and D3 (96 atoms): 98 s on 16 vCPUs (Intel Xeon).", "r²SCAN+rVV10 relaxation of a slab in our DFT code, 3 runs (48 to 96 atoms): 26 to 213 s each on 16 vCPUs (AMD EPYC).", "r²SCAN+rVV10 single point of a slab in our DFT code, 3 runs (48 to 96 atoms): 14 to 193 s each on 16 vCPUs (AMD EPYC)."]}